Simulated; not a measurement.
{"film": "amorphous In–Ga–Zn oxide (In:Ga:Zn = 1:1:2)", "defect": "one added H", "method": "Plane-wave PAW DFT in VASP 6.6.1, with the potentials In_d, Ga_d_GW, Zn, O and H, at 450 eV, in a periodic amorphous cell of about 72 metal atoms, made self-consistent at the one k-point (¼, ¼, ¼). Each run begins with a rough one in PBEsol, which in a charged cell gives a BRMIX warning, as it starts from neutral atoms. Every run is a single point at a structure that r²SCAN relaxed in our DFT code, in a cell that a learned potential had quenched. A defect's structure is a minimum from a search about one site. It needn't be the lowest there, nor its charge the stable one. The cell has one defect for about 100 O, and a uniform background cancels any charge. Its O are matched to the perfect film's by the least movement, which also names any vacant site, and a distance from the defect is from the nearest of that site and its H. r²SCAN and LAK are meta-GGAs, and HSE06 is a screened hybrid. A shift is a core electron's binding energy, as XPS sees it, less its element's mean in the perfect cell. An initial-state shift has no hole, and is that of the depth of r²SCAN's 1s level, for the metals too. A shift with the hole comes from the cost in total energy of taking an electron from one atom's O 1s, In 3d, Ga 2p or Zn 2p shell and out of the cell, while the valence electrons relax, without spin, and the atoms and the other core electrons are held. That cost less the 1s level's depth is set against its mean over eight O, or two atoms of that metal, drawn at random from the perfect cell, and the difference is added to the initial-state shift. A defect's cell is aligned with the perfect one on the levels of the half of the atoms that lie furthest from the defect. The atoms described are any hydroxyl's O, the nearest metal to any H on metal and, where electrons are trapped, the nearby metal or pair of metals whose spheres gain most s electrons in r²SCAN. Beside an H, those must also match the metals that hold the electrons in our DFT code. If that leaves no O or no metal, the most changed one is added, which is that within 4 Å whose 1s level the defect moves most, up or down. In, Ga and Zn count as bonded to O within 2.65, 2.35 and 2.5 Å, and to H within 2.45, 2.2 and 2.25, and H to O within 1.3.", "film's_making": "The film is modelled by 8 cubic, periodic and stoichiometric cells of 162 atoms, with no surface and no hydrogen of their own. A learned potential cooled each from a melt, at 30 K/ps from 1,900 to 700 K, at no pressure. Most compositions were cooled more slowly, but those like this one then tend to crystallise. r²SCAN relaxed the cells to zero pressure, though a cube keeps a shear stress of about 1 GPa, and aged them: it put a vacancy (neutral, and +2) or a proton at each O, or a hydride beside each metal atom, relaxed, undid that and relaxed again, and kept any form that was over 0.04 eV lower with no O–O or metal–metal bond. A wider search can still find lower ones. A sputtered or ALD film isn't made so, and its structure may differ.", "known_errors": "An initial-state shift can have the wrong sign beside a defect: in our first 450 or so defects, r²SCAN's hole added 0.4 to 1.0 eV at a hydroxyl, and took 0.3 to 1.0 eV from a metal with trapped electrons, 0.2 ± 0.1 from a hydride's metal and 0.1 ± 0.2 from an O beside a vacancy. Beside a charged defect that was alone, with no free carriers, the shifts would be roughly 0.2 eV higher for each positive charge and lower for each negative one, which can be 100% of them, and that isn't added. The few drawn atoms leave the zero of the shifts with a hole unsure by about 0.04 eV, or 8% of a shift of 0.5 eV. In five defects' cells, a cutoff of 600 eV or four k-points moved r²SCAN's shifts by at most 0.01 eV, or 2% of their mean size. Between gases, such shifts were within about 5% of those of PySCF with all electrons, though each metal had only two or three gases. No larger cell was tried, and no second code has repeated a film.", "lab_check": "Against hydroxyls' measured O 1s shifts in eight crystalline hydroxides and oxyhydroxides, r²SCAN's were 14% (0.16 eV) off on average, mostly too small, which passes our bar of 25%. LAK's and HSE06's were 12% off. In amorphous InGaZnO₄, ZnGa₂O₄ and ZnAl₂O₄, seven separations of O 1s from a metal's line, less the same in that metal's own oxide, were 92% (0.23 eV) off in r²SCAN, which misses that bar, though the sources themselves scatter by 0.1 to 0.3 eV. The shifts of metal–metal bonds in GaSe and InSe had the right sign and were 33% too small, but are too few for a test. No shift at a vacancy or a hydride was checked.", "series": "XPS shifts: added H atoms in amorphous In–Ga–Zn oxide (In:Ga:Zn = 1:1:2)", "cell": {"name": "cell 3, site 109", "atoms_with_no_defect": "In18 Ga18 Zn36 O90", "side_Å": 12.61, "film's_density_g/cm³": 5.67}, "charge": "+1", "hydrogen_is": "a hydroxyl", "atoms_within_4_Å_of_the_defect_or_described_below,_by_their_numbers_in_this_cell,_xyz_in_Å": "H 162: 0.00 0.00 0.00; O 111: 0.29 0.15 0.93; O 74: -0.25 -0.84 -1.74; Zn 46: 0.47 -1.91 1.09; Zn 60: -1.32 0.98 1.85; Zn 50: 0.54 0.79 -2.33; O 117: 2.07 1.20 -1.22; In 14: 2.04 1.59 0.79; O 112: -1.17 -2.59 0.35; Zn 67: 1.30 -2.22 -1.64; O 155: -2.67 -0.35 1.61; O 157: 2.12 -2.41 0.15; O 144: -2.27 2.26 0.52; Ga 25: -1.93 -1.16 -2.44; O 109: -0.62 2.39 -2.42; O 129: 0.43 3.28 1.04; Zn 65: -3.32 0.95 -0.50; O 80: -3.22 -0.86 -1.16; In 7: -0.94 3.43 -0.62; Ga 31: -2.64 -2.24 1.40; Zn 68: -1.28 -3.55 -1.30", "atoms": [{"line": "O 1s of atom 111", "is": "a hydroxyl's O", "neighbours_(and_how_many_O_each_metal_has)": "Zn at 2.03 Å (4 O), Zn at 2.07 Å (4 O), In at 2.27 Å (6 O); H at 0.988 Å", "from_the_defect_Å": 0.99, "in_the_perfect_film": "Zn at 1.91 Å (4 O), Zn at 1.93 Å (4 O), In at 2.09 Å (6 O)", "moved_from_there_Å": 0.52, "initial-state_shift_in_r²SCAN_eV": 1.07, "of_which_the_change_from_the_perfect_film_eV": 1.74, "shift_with_the_hole_eV": {"r²SCAN": 1.64, "LAK": 1.79, "HSE06": 1.68}}, {"line": "Zn 2p of atom 46", "is": "the most changed metal within 4 Å", "neighbours": "O at 1.93, 1.94, 1.97 and 2.07 Å; nearest metal Zn at 2.87 Å", "from_the_defect_Å": 2.25, "in_the_perfect_film": "O at 1.93, 1.97, 2.03 and 2.03 Å; nearest metal Zn at 2.91 Å", "moved_from_there_Å": 0.27, "initial-state_shift_in_r²SCAN_eV": -0.13, "of_which_the_change_from_the_perfect_film_eV": 0.41, "shift_with_the_hole_eV": {"r²SCAN": -0.15, "LAK": -0.19, "HSE06": -0.14}}], "other_atoms_within_4_Å": {"columns": "the atom (and its neighbours), its distance from the defect in Å, its initial-state shift in r²SCAN, and the change in that from the perfect film, in eV", "rows": ["O 74 (GaZn2) 1.95 -0.34 0.32", "Zn 60 (4 O) 2.47 0.07 0.40", "Zn 50 (4 O) 2.52 -0.49 0.11", "O 117 (In2Zn) 2.68 -0.52 0.10", "In 14 (6 O) 2.71 -0.26 0.39", "O 112 (GaZn2) 2.87 -0.59 0.09", "Zn 67 (4 O) 3.05 -0.47 0.13", "O 155 (InGaZn, was InGaZn2) 3.14 -0.64 -0.07", "O 157 (Zn4) 3.22 -0.05 0.13", "O 144 (InZn3) 3.24 0.54 0.12", "Ga 25 (4 O) 3.32 -0.38 0.08", "O 109 (In2Zn2) 3.46 0.30 0.01", "O 129 (In4) 3.47 0.27 0.14", "Zn 65 (4 O, was 5 O) 3.49 0.22 0.05", "O 80 (Ga2Zn) 3.52 -0.26 -0.02", "In 7 (5 O) 3.61 0.39 0.05", "Ga 31 (5 O) 3.73 -0.40 -0.03", "Zn 68 (4 O) 4.00 -0.16 0.00"]}, "initial-state_shifts_in_r²SCAN_of_the_cell's_89_O_other_than_a_hydroxyl's": {"mean_change_from_the_perfect_film_of_the_9_within_4_Å_eV": 0.09, "greatest_eV": {"here": 0.83, "at_the_same_sites_in_the_perfect_film": 0.83}, "number_over_+0.8_eV": {"here": 2, "at_the_same_sites_in_the_perfect_film": 1}}, "rough_addition_to_the_shifts_beside_the_defect_if_it_were_alone,_with_no_background_or_free_carriers,_as_a_point_charge_in_the_film's_calculated_static_permittivity_eV": 0.23, "mean_seconds_for_one_hole_on_16_vCPUs,_with_the_last_two_starting_from_r²SCAN's_orbitals": {"the start in PBEsol": 178, "r²SCAN": 314, "LAK": 314, "HSE06": 2144}, "run_times": ["r²SCAN ground state, with core levels and field gradients, in VASP, 2 runs (162 to 163 atoms): 491 to 593 s each on 16 vCPUs (AMD EPYC, Intel Xeon).", "single points with a core hole in r²SCAN, then LAK, then HSE06, in VASP, 2 runs (163 atoms): 2,609 to 3,295 s each on 16 vCPUs (AMD EPYC, Intel Xeon).", "LAK ground state, with core levels and field gradients, in VASP (163 atoms): 764 s on 16 vCPUs (Intel Xeon).", "HSE06 ground state, with core levels and field gradients, in VASP (163 atoms): 1,786 s on 16 vCPUs (AMD EPYC)."]}